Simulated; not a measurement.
{"what": "The least recoil energy that knocks H off a surface, as in sputtering and in the ion step of plasma atomic layer etching", "surface": "bare Ru(0001), then modified (added H: 3 in the cell, or 4.0 per nm²)", "kick": "It's given to the H atom, along the outward normal.", "series": "Other records change the material, its ending, the modifier, its coverage, the kicked atoms or the angle.", "method": "Born–Oppenheimer molecular dynamics in plane-wave PAW DFT, with r²SCAN in VASP, a cutoff of 400 eV and no dipole correction. It has a shifted 2×2 mesh, Gaussian smearing of 0.2 eV, whose free energy it follows, and the PAW files H and Ru.", "search": "The kicked atoms are given one common velocity, and the rest start still, at 0 K. Velocity Verlet moves them on VASP's forces, with no thermostat and a time step that keeps each move under about 0.1 Å. As bonds stretch, the electrons are solved again from spin-polarised starts, and a lower state is taken. A trial near the threshold then goes back to about where that state became the lower. The energy that it still gains is added to the outward motion of the kicked atoms and their ligands. A trial ends once the leading atom has turned back, or has come clear, with whatever it carries, by 2.5 Å more than the covalent radii's sum and at least 4 Å, or by 0.8 Å less once it's over the whole slab and pulled by under 0.2 eV/Å. One that does neither in 1.6 ps or 700 steps, or that nears the slab's next image, counts as not leaving. One that is clear counts as leaving if it has energy to spare. That is its kinetic energy along the normal, less the binding that remains and the numerical drift of the total energy, of which a hot molecule, or one with atoms that weren't kicked, is charged only its rise's share. The binding comes from the slab and the fragment calculated apart, each neutral and as it stands. Kicks are tried until one that takes it off and one that doesn't lie within 6%. That assumes that a stronger kick never does less, which can fail where the atom runs into others or can take them with it. Where that seemed likely, a weaker kick was tried too.", "limits": "This is one site and one direction, and counts only the first flight. What leaves is taken to be neutral, and the electrons stay in their lowest state that was found. Their total spin is free to change, which a real flight may be too quick for, and would then cost more. There are no vibrations, which would spread the threshold, and no spin–orbit coupling, which would lower it for a heavy open-shell atom. It isn't the ion energy at which sputtering begins, since an ion passes on only part of its energy, and that has to be turned outwards.", "check_against_measurements": "Three thresholds in r²SCAN were checked against electron-beam damage. A threshold's largest part is the energy to free an atom, which was checked by 24 elements' cohesive energies, without zero-point or spin–orbit terms. In r²SCAN those are a mean of 0.36 eV (6%) off, and the differences between elements 0.51 eV (25%), of which 94% have the right sign. The three thresholds meet the marks that were set beforehand, but those differences miss theirs, of 20%, so a comparison between elemental solids is rough. Its bonds to other elements weren't checked.", "slab": "Ru₆₀H₃, over 76 Å². The slab was cut from the bulk crystal, with 5 atomic layers. The lowest 2 are held at the bulk's places. The modified layer is the lowest, in r²SCAN+rVV10 in our DFT code, of those that learned potentials proposed after 7,935 trial structures. A plasma leaves a layer that is less ordered, and often thicker. Its lattice is r²SCAN+rVV10's, from our DFT code. Its free atoms were relaxed in r²SCAN in VASP, to a largest force of 0.02 eV/Å.", "threshold_in_r²SCAN": {"eV": 3.03, "between_eV": [2.939, 3.101], "found": "where the spare energy vanishes, by interpolation", "the_H_leaves_just_above_it_as": "H", "ratio_to_the_frozen_removal_energy": 1.0}, "the_kicked_atoms": {"about": "In r²SCAN, before the kick. Bonds are judged by distance, up to 1.25 times the covalent radii's sum, but none is counted between a compound's cations, and only one for an H on a non-metal. Bader's charges scatter by about 0.1 e between like atoms.", "kicked_mass_Da": 1.0, "depth_of_the_H_under_the_highest_atom_Å": 0.0, "bonds_to_the_rest_Å": {"H–Ru": [1.89, 1.91, 1.91]}, "Bader_charges_e": {"the_kicked_H": -0.26, "mean_of_the_atoms_that_hold_it": {"Ru": 0.02}}}, "frozen_removal_energy": {"about": "The energy to take the kicked atoms far away with every atom frozen, theirs and the slab's, as single points on the r²SCAN structure. The slab and the free atoms are each neutral, and each the lowest that a few starting spins led to. The other methods start from r²SCAN's electronic states, and only rVV10 has long-range dispersion. Nothing relaxes, so it's more than a desorption energy.", "eV": {"r²SCAN": 3.02, "r²SCAN+rVV10": 3.06, "PBEsol": 3.16, "RPBE": 2.75}, "the_methods": "agree that it costs energy", "spread_eV": 0.41, "spread_%_of_r²SCAN's": 13.5, "moments_in_r²SCAN_μB": {"free H": 1, "the slab that is left": 0.0}}, "trials_in_r²SCAN": [{"kick_eV": 2.939, "outcome": "H comes clear, but would fall back", "after_fs": 32, "steps_calculated": 37, "highest_rise_Å": 2.44, "kinetic_energy_along_the_normal_eV": 0.0, "binding_that_remains_eV": 0.1, "spare_eV": -0.09, "gained_by_changes_of_spin_state_eV": 0.03, "drift_of_the_total_energy_%_of_the_kick": -0.4}, {"kick_eV": 3.101, "outcome": "H leaves", "after_fs": 20, "steps_calculated": 28, "highest_rise_Å": 2.45, "kinetic_energy_along_the_normal_eV": 0.16, "binding_that_remains_eV": 0.1, "spare_eV": 0.08, "gained_by_changes_of_spin_state_eV": 0.01, "drift_of_the_total_energy_%_of_the_kick": -0.4}, {"kick_eV": 4.529, "outcome": "H leaves", "after_fs": 11, "steps_calculated": 28, "highest_rise_Å": 2.5, "kinetic_energy_along_the_normal_eV": 1.58, "binding_that_remains_eV": 0.09, "spare_eV": 1.51, "gained_by_changes_of_spin_state_eV": 0.01, "drift_of_the_total_energy_%_of_the_kick": -0.3}], "the_slowest_flight_that_left": {"about": "In r²SCAN, after the kick of 3.101 eV. The rise, the kinetic energy and the pull are along the normal, for the centre of mass of the kicked atoms with any ligands that hung on them, less any that have broken away. Their moment is that within the PAW spheres, which hold only part of it.", "columns": ["fs", "rise_Å", "kinetic_energy_eV", "the_cell's_potential_energy_eV", "pull_back_eV_per_Å", "moment_μB"], "rows": [[2.28, 0.54, 2.55, 0.56, 1.78, 0.0], [4.98, 1.06, 1.49, 1.61, 2.02, 0.0], [8.82, 1.58, 0.61, 2.48, 1.07, 0.26], [13.66, 2.02, 0.3, 2.79, 0.46, 0.33]], "hardest_pull_eV_per_Å": 2.06, "at_a_rise_of_Å": 0.89, "as_H_comes_clear": {"angle_from_the_normal_deg": 2, "kinetic_energy_of_its_sideways_motion_eV": 0.0, "kinetic_energy_of_the_slab_eV": 0.01, "largest_move_of_an_atom_of_the_slab_Å": 0.01}}, "least_energy_of_a_particle_that_could_give_the_kick": {"about": "By the kinematics of one elastic head-on collision, from the r²SCAN threshold. They hold only for one direct hit from behind the atom, as by an electron that has crossed a thin foil, and aren't thresholds for a plasma's ions.", "an_ion_eV": {"He": 4.71, "Ne": 16.7, "Ar": 31.5, "Kr": 64.4, "Xe": 100.0}, "an_electron_keV": 1.39}, "tests_of_the_method": {"The frozen removal energy in r²SCAN on a shifted 4×4 mesh": {"eV": 3.02, "difference_eV": 0.0, "difference_%": 0.0}}, "structure": {"about": "In Å, with atoms counted from 0.", "cell": [[9.343, 0.0, 0.0], [-4.671, 8.091, 0.0], [0.0, 0.0, 23.5]], "symbols": ["Ru", "Ru", "Ru", "Ru", "Ru", "Ru", "Ru", "Ru", "Ru", "Ru", "Ru", "Ru", "Ru", "Ru", "Ru", "Ru", "Ru", "Ru", "Ru", "Ru", "Ru", "Ru", "Ru", "Ru", "Ru", "Ru", "Ru", "Ru", "Ru", "Ru", "Ru", "Ru", "Ru", "Ru", "Ru", "Ru", "H", "Ru", "Ru", "Ru", "Ru", "Ru", "Ru", "Ru", "Ru", "Ru", "Ru", "Ru", "Ru", "H", "Ru", "Ru", "Ru", "Ru", "Ru", "Ru", "Ru", "Ru", "Ru", "Ru", "Ru", "Ru", "H"], "positions": [[-1.557, 5.394, 2.0], [3.114, 0.0, 2.0], [0.779, 1.348, 2.0], [0.779, 4.045, 2.0], [0.779, 6.742, 2.0], [3.114, 2.697, 2.0], [3.114, 5.394, 2.0], [7.786, 0.0, 2.0], [5.45, 1.348, 2.0], [5.45, 4.045, 2.0], [-3.893, 6.742, 2.0], [-1.557, 2.697, 2.0], [-0.779, 4.045, 4.126], [-0.779, 6.742, 4.126], [1.557, 0.0, 4.126], [1.557, 2.697, 4.126], [1.557, 5.394, 4.126], [3.893, 1.348, 4.126], [3.893, 4.045, 4.126], [3.893, 6.742, 4.126], [6.228, 0.0, 4.126], [6.228, 2.697, 4.126], [-3.114, 5.394, 4.126], [-0.779, 1.348, 4.126], [-1.561, 5.387, 6.254], [3.112, -0.005, 6.25], [0.775, 1.344, 6.25], [0.773, 4.036, 6.269], [-0.783, 4.046, 8.407], [-0.779, 6.743, 8.369], [1.559, 0.004, 8.402], [1.559, 2.693, 8.407], [7.792, -5.383, 10.482], [3.11, -0.025, 10.473], [5.431, -1.365, 10.473], [5.455, -4.037, 10.452], [7.009, -1.346, 11.54], [3.11, 2.69, 6.254], [7.783, -2.702, 6.25], [5.446, -1.353, 6.25], [5.444, 1.339, 6.269], [3.888, 1.348, 8.407], [3.893, 4.046, 8.369], [6.231, -2.693, 8.402], [6.231, -0.004, 8.407], [3.12, -2.686, 10.482], [-1.562, 2.672, 10.473], [0.759, 1.332, 10.473], [0.784, -1.34, 10.452], [2.337, 1.351, 11.54], [7.782, -0.007, 6.254], [12.455, -5.399, 6.25], [10.117, -4.05, 6.25], [10.116, -1.358, 6.269], [8.56, -1.348, 8.407], [8.564, 1.349, 8.369], [10.902, -5.39, 8.402], [10.902, -2.701, 8.407], [-1.551, 0.011, 10.482], [-6.233, 5.369, 10.473], [-3.912, 4.029, 10.473], [-3.888, 1.357, 10.452], [-2.334, 4.048, 11.54]], "held_atoms": [0, 1, 2, 3, 4, 5, 6, 7, 8, 9, 10, 11, 12, 13, 14, 15, 16, 17, 18, 19, 20, 21, 22, 23], "kicked_atoms": [36], "direction_of_the_kick": [0, 0, 1], "moves_of_over_0.2_Å_by_the_end_of_the_trial_at_3.101_eV": {"H 36": [0.01, 0.02, 2.45]}}, "run_times": ["r²SCAN relaxation in VASP (63 atoms): 965 s on 32 vCPUs (Intel Xeon).", "single point in VASP (r²SCAN), 7 runs (62 to 63 atoms): 182 to 972 s each on 32 vCPUs (AMD EPYC, Intel Xeon).", "single points of a free atom or molecule in VASP, in several spin states (r²SCAN) (1 atoms): 19 s on 16 vCPUs (Intel Xeon).", "a leg of a r²SCAN trajectory in VASP, 3 runs (63 atoms): 2,428 to 3,639 s each on 32 vCPUs (AMD EPYC, Intel Xeon).", "single points in VASP (r²SCAN, r²SCAN+rVV10, PBEsol, RPBE), 2 runs (62 to 63 atoms): 217 to 467 s each on 32 vCPUs (AMD EPYC).", "single points of a free atom or molecule in VASP, in several spin states (r²SCAN, r²SCAN+rVV10, PBEsol, RPBE) (1 atoms): 44 s on 16 vCPUs (Intel Xeon).", "r²SCAN single point in VASP, with Bader's charges by critic2 (63 atoms): 192 s on 32 vCPUs (AMD EPYC)."]}